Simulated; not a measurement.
{"formula": "RbCoH3", "space_group": "P6_3/mmc", "property": "orbital make-up of the electronic states", "method": {"name": "r²SCAN, with Löwdin's projections of the states", "program": "our DFT code", "known_error": "In our tests on 61 crystals, our DFT code and VASP agreed within 0.05 eV on a centre and 1 point on a share nine times in ten, but another choice of orbitals often changes a share by 10 to 60% of itself, and typically moves a centre by 0.1 eV, or by 0.3 for an early metal's d and 0.7 for a metal's p."}, "notes": ["Our DFT code projects the states on free atoms' orbitals, made orthogonal by Löwdin's method, and our own script averages over energy, so counts and shares are approximate.", "A shell's centre is the mean energy of the middle 80% of its filled states, over all its element's atoms, and its marks are the means around their 10% and 90% points. Its count includes its share of the bonds, so a formally empty shell has one too.", "Energies are from the Fermi level, and states are counted down to −12 eV, or −17 for Rb 4p. A shell may have gaps between its marks, so its centre is a mean and needn't be a level. Weight in a distant band can pull a mark far out, and the centre too.", "Densities of states are of both spins, and are converged to about 5%, except beside narrow peaks and in dips. Those at the Fermi level are averaged over about 0.1 eV, so beside a steep edge they take in its tail.", "The empty d shell of Rb isn't projected on, though those of Ca, Sr and Ba are. So the other atoms' figures take in part of that weight, and can read up to about a fifth higher than they would beside one of those three.", "The rest of the states lies in shells that aren't named, such as most elements' outer s, or in no orbital, as between the atoms. Most metals' empty p shells aren't projected on, so their neighbours' counts and shares take in part of that weight.", "These states are calculated without spin–orbit coupling, which would split Rb 4p.", "The remaining notes are on the crystal's structure and ground state.", "r²SCAN can give a metal moments that are too large, or that the real one lacks, and can choose the wrong order."], "caution": "The crystal's structure or ground state is in some doubt; see the notes after the results.", "values": {"filled_shells": {"Rb 4p": {"electrons_per_atom": 6.0, "centre_eV": -12.33, "lower_mark_eV": -12.6, "upper_mark_eV": -12.1}, "Co 3d": {"electrons_per_atom": 7.9, "centre_eV": -2.03, "lower_mark_eV": -5.1, "upper_mark_eV": -0.8}, "H 1s": {"electrons_per_atom": 1.3, "centre_eV": -4.97, "lower_mark_eV": -7.4, "upper_mark_eV": -3.5}}, "states_at_the_fermi_level_per_eV_per_atom": 0.049, "mean_states_per_eV_per_atom_in_ranges_from_the_fermi_level": {"−1.5 to 0 eV": 0.44, "−0.3 to 0 eV": 0.075, "0 to 0.3 eV": 0.068, "0 to 1.5 eV": 0.18}, "shares_at_the_fermi_level_percent": {"Co 3d": 46, "H 1s": 40, "the rest": 14}, "states_at_the_fermi_level_per_eV_per_atom_of_its_element": {"Co 3d": 0.11, "H 1s": 0.032}}, "structure": {"cell": {"a": 5.86, "c": 4.589}, "sites": [["Rb", "2c", "1/3", "2/3", 0.25], ["Co", "2a", 0, 0, 0], ["H", "6h", 0.8789, 0.7578, 0.25]], "relaxed_in": "r²SCAN", "starting_structure": "a calculated one, made by putting other elements into a structure from the Materials Project or the Crystallography Open Database and relaxing it with the learned potential PET-OMat"}, "ground_state": {"method": "r²SCAN", "program": "our DFT code", "energy_above_hull_meV_per_atom": 0, "magnetic_order": "antiferromagnetic", "kind_of_order_is_decided_in_this_method": false}, "notes_on_the_results": {"notes": ["Within 1.5 eV of the Fermi level the density of states, per eV and atom and averaged over about 0.1 eV, is highest (1.06) at −1.20 eV. It stays above half of that from −1.33 to −1.07 eV. Within 1.5 eV of the Fermi level it is lowest (0.041) at +0.05 eV.", "The remaining notes are on the crystal's structure and ground state.", "The ground state's bands, in r²SCAN, touch or overlap only slightly, and that functional can close a real gap."]}, "run_times": {"this_property": ["Our DFT code, r²SCAN single point with density of states (20 atoms, 105 k-points, 1,078-point k-mesh for the density of states, spin-polarised): 76 s on 16 vCPUs (Intel Xeon)."]}}